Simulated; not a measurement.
{"material": "Al0.75Sc0.25N with Ca on 8.33% of the cation sites and Ti on 8.33% of the cation sites, stress-free", "wanted": "its permittivity, stiffness and piezoelectric constants", "series": ["Wurtzites with 4 Ca on cation sites and 4 Ti on cation sites, in a cell of 48 formula units, stress-free: the host changes", "Al0.75Sc0.25N with 4 X on cation sites and 4 Ti on cation sites, in a cell of 48 formula units, stress-free: the element X changes", "Al0.75Sc0.25N with n Ca on cation sites and n Ti on cation sites, in a cell of 48 formula units, stress-free: the number n changes", "Al0.75Sc0.25N with 4 Ca on cation sites and 4 X on cation sites, in a cell of 48 formula units, stress-free: the element X changes"], "method": "Plane-wave PAW DFT in our DFT code, at 0 K, in a neutral periodic cell of 48 formula units, Al28Sc12Ti4Ca4N48, with a smooth cutoff centred at 570 eV (510 in HSE06). Structures were searched with the learned potential PET-MAD, and relaxed on the forces of r²SCAN+rVV10. The cations are in one fixed quasi-random arrangement. The cell's a and c are relaxed, and it keeps its hexagonal shape. Values in r²SCAN, PBEsol, LDA and HSE06 are each relaxed again in that functional, on its own lattice. Gaps are between the last filled and the first empty level on four k-points that include Γ, after a search for lower electronic states. Optical permittivities and Born charges are by perturbation theory, on k-points that our DFT code refines. The ions' harmonic response, the stiffness and the Berry phases are by finite differences on the k-point (¼, ¼, ¼), and in HSE06 on those four points.", "definitions": "Permittivities are relative and at fixed strain, stiffnesses are at fixed field, and piezoelectric constants are the proper ones. All are those of one domain, with no part from moving walls, hopping defects or a change of phase. Axis 3 is c, from a cation to the anion that it bonds along c, and the tensors are averaged about it. d33f = e33/C33 and e31f = e31 − e33·C13/C33 are a clamped film's, kt² = e33²/(e33² + ε₀·ε33·C33), and the sound speed is the longitudinal one at open circuit. The effective polar frequency is that at which one vibration with all the Born charges' strength would give the ions' part of the permittivity. The shifts are means along axis 3, for a field or a strain along it, and linearity is tested only there. Coordinations are Hoppe's effective ones.", "known_errors": ["Mean errors of r²SCAN+rVV10 against measurements at room temperature, with marks that were set beforehand: undoped wurtzites' stiffness, 5% on 15 values (mark 10%); undoped wurtzites' piezoelectric constants, 17% on 6 values (mark 20%); undoped wurtzites' static permittivity, 8% on 5 values (mark 15%); AlScN's stiffness, 5% on 14 values (mark 10%) and 8% on 6 changes with doping (mark 50%); AlScN's piezoelectric constants e, 10% on 11 values (mark 20%) and 22% on 2 changes with doping (mark 50%); AlScN's piezoelectric constants d, 13% on 7 values (mark 30%); d33 in wurtzite alloys other than AlScN, 57% on 4 values (mark 30%), which misses; their gain in d33, 37% on 6 changes with doping (mark 50%); AlN alloys' coupling, 36% on 7 values (mark 30%) and 65% on 2 changes with doping (mark 50%), which misses; AlN alloys' sound speed, 6% on 5 values (mark 7%) and 20% on 3 changes with doping (mark 50%); AlN alloys' static permittivity, 19% on 8 values (mark 20%); wurtzites' optical permittivity, 12% on 11 values (mark 10%) and 37% on 5 changes with doping (mark 50%), which misses.", "For AlN and its alloys alone, the sizes were off by these amounts: static permittivity −35 to +15% (9 values); constants e −13 to +24% (14 values); constants d −22 to +28% (9 values); coupling −4 to +94% (7 values); stiffness −16 to +14% (19 values); optical permittivity −6 to −3% (3 values).", "Most alloys' measured values are films' or resonators', and laboratories differ by up to about half, so that error may not all be the method's. Strained films, GaN's piezoelectric constants and hosts other than AlN, GaN and ZnO weren't checked against measurements.", "Against denser k-meshes, in three alloys, the semilocal permittivities, stiffnesses and e33 moved by 0.2% at most, and the shears' e by under 2%.", "In 8 polar cells VASP, along our DFT code's patterns of shifts, differed on average by 12.6% in the ions' part of ε33, 1.2% in e33 and 0.3% in C33.", "In 12 nitride alloys, the standard deviation between two or three quasi-random arrangements was 0 to 8% in e33, 1 to 12% in d33f and 0 to 5% in ε33."], "phases": {"wurtzite": {"static_permittivity_33": {"r²SCAN+rVV10": 14.17, "r²SCAN": 14.21, "PBEsol": 15.34, "LDA": 15.14, "HSE06": 14.02}, "static_permittivity_11": {"r²SCAN+rVV10": 10.2, "r²SCAN": 10.24, "PBEsol": 10.82, "LDA": 10.63, "HSE06": 9.96}, "optical_permittivity_33": {"r²SCAN+rVV10": 5.53, "r²SCAN": 5.5, "PBEsol": 6.09, "LDA": 6.06, "HSE06": 5.19}, "optical_permittivity_11": {"r²SCAN+rVV10": 5.26, "r²SCAN": 5.24, "PBEsol": 5.74, "LDA": 5.72, "HSE06": 4.94}, "e33_C_per_m2": {"r²SCAN+rVV10": 2.38, "r²SCAN": 2.29, "PBEsol": 2.58, "LDA": 2.74, "HSE06": 2.36}, "e31_C_per_m2": {"r²SCAN+rVV10": -0.65, "r²SCAN": -0.62, "PBEsol": -0.69, "LDA": -0.74, "HSE06": -0.63}, "e15_C_per_m2": {"r²SCAN+rVV10": -0.26, "r²SCAN": -0.24, "PBEsol": -0.26, "LDA": -0.27, "HSE06": -0.25}, "d33_pm_per_V": {"r²SCAN+rVV10": 21.6, "r²SCAN": 20.1, "PBEsol": 29.8, "LDA": 32.8, "HSE06": 21.3}, "d31_pm_per_V": {"r²SCAN+rVV10": -7.9, "r²SCAN": -7.4, "PBEsol": -10.8, "LDA": -11.9, "HSE06": -7.7}, "d15_pm_per_V": {"r²SCAN+rVV10": -2.8, "r²SCAN": -2.6, "PBEsol": -2.9, "LDA": -2.9, "HSE06": -2.6}, "d33f_pm_per_V": {"r²SCAN+rVV10": 11.66, "r²SCAN": 11.2, "PBEsol": 14.45, "LDA": 15.01, "HSE06": 11.67}, "e31f_C_per_m2": {"r²SCAN+rVV10": -2.14, "r²SCAN": -2.01, "PBEsol": -2.52, "LDA": -2.78, "HSE06": -2.1}, "thickness_coupling_kt2_percent": {"r²SCAN+rVV10": 18.1, "r²SCAN": 16.9, "PBEsol": 21.5, "LDA": 23.4, "HSE06": 18.2}, "C33_GPa": {"r²SCAN+rVV10": 204, "r²SCAN": 205, "PBEsol": 179, "LDA": 182, "HSE06": 202}, "C11_GPa": {"r²SCAN+rVV10": 282, "r²SCAN": 281, "PBEsol": 268, "LDA": 281, "HSE06": 285}, "C12_GPa": {"r²SCAN+rVV10": 148, "r²SCAN": 144, "PBEsol": 145, "LDA": 155, "HSE06": 145}, "C13_GPa": {"r²SCAN+rVV10": 128, "r²SCAN": 124, "PBEsol": 127, "LDA": 136, "HSE06": 127}, "C44_GPa": {"r²SCAN+rVV10": 94, "r²SCAN": 94, "PBEsol": 89, "LDA": 93, "HSE06": 96}, "sound_speed_along_c_km_per_s": {"r²SCAN+rVV10": 8.57, "r²SCAN": 8.56, "PBEsol": 8.19, "LDA": 8.27, "HSE06": 8.55}, "gap_eV": {"r²SCAN+rVV10": 1.93, "r²SCAN": 1.94, "PBEsol": 1.67, "LDA": 1.65, "HSE06": 2.89}, "lattice_constants_A": {"r²SCAN+rVV10": [3.304, 5.012], "r²SCAN": [3.307, 5.03], "PBEsol": [3.311, 4.985], "LDA": [3.287, 4.927], "HSE06": [3.304, 5.015]}, "what_explains_them_in_r²SCAN+rVV10": {"c_over_a": 1.517, "mean_u": 0.3979, "least_and_most_buckling_of_a_column_A": [0.25, 0.67], "volume_per_cation_site_A3": 23.69, "density_g_per_cm3": 3.386, "by_element": {"Al": {"coordination": 3.9, "bond_A": 1.905, "bader_charge_e": 2.49, "born_charge_11_33_e": [2.66, 2.78], "shift_against_N_pm_per_MV_per_cm": 0.31, "shift_against_N_pm_per_percent_of_strain": 1.05}, "Ti": {"coordination": 3.9, "bond_A": 1.93, "bader_charge_e": 2.03, "born_charge_11_33_e": [3.49, 3.82], "shift_against_N_pm_per_MV_per_cm": 0.33, "shift_against_N_pm_per_percent_of_strain": 1.72}, "Sc": {"coordination": 4.0, "bond_A": 2.092, "bader_charge_e": 1.88, "born_charge_11_33_e": [3.06, 3.34], "shift_against_N_pm_per_MV_per_cm": 0.52, "shift_against_N_pm_per_percent_of_strain": 1.98}, "Ca": {"coordination": 4.1, "bond_A": 2.269, "bader_charge_e": 1.43, "born_charge_11_33_e": [2.18, 2.24], "shift_against_N_pm_per_MV_per_cm": 0.38, "shift_against_N_pm_per_percent_of_strain": 2.34}, "N": {"coordination": 3.6, "bond_A": 1.946, "bader_charge_e": -2.21, "born_charge_11_33_e": [-2.79, -2.96]}}, "largest_shear_stress_that_the_held_shape_leaves_GPa": 0.3, "effective_polar_frequency_11_33_per_cm": [584, 468], "ions'_part_of_the_permittivity_33": {"linear": 8.65, "between fields of ±1 MV/cm": 8.64}, "with_the_ions_clamped": {"e33_C_per_m2": -0.54, "C33_GPa": 351}, "ions'_part_of_e33_C_per_m2": {"linear": 2.92, "between strains of ±0.5%": 2.92}}}}, "changes": {"from": "AlN with Sc on 25% of the cation sites, stress-free", "the wurtzite phase's static permittivity along c": {"r²SCAN+rVV10": 2.2, "r²SCAN": 2.23, "PBEsol": 2.54, "LDA": 2.56, "HSE06": 2.16, "methods_agree_on_the_sign": "yes"}, "the wurtzite phase's e33, in C/m²": {"r²SCAN+rVV10": 0.13, "r²SCAN": 0.12, "PBEsol": 0.22, "LDA": 0.25, "HSE06": 0.09, "methods_agree_on_the_sign": "yes"}, "the wurtzite phase's d33 with its plane clamped, in pm/V": {"r²SCAN+rVV10": 2.6, "r²SCAN": 2.54, "PBEsol": 3.9, "LDA": 4.17, "HSE06": 2.47, "methods_agree_on_the_sign": "yes"}, "the wurtzite phase's thickness coupling kt², in %": {"r²SCAN+rVV10": 2.0, "r²SCAN": 1.9, "PBEsol": 3.5, "LDA": 3.9, "HSE06": 1.6, "methods_agree_on_the_sign": "yes"}, "the wurtzite phase's C33, in GPa": {"r²SCAN+rVV10": -44, "r²SCAN": -46, "PBEsol": -45, "LDA": -48, "HSE06": -44, "methods_agree_on_the_sign": "yes"}}, "r²SCAN+rVV10_structure_of_the_wurtzite_phase": {"cell_A": [[9.912, 0.0, 0.0], [0.0, 11.446, 0.0], [0.0, 0.0, 10.024]], "fractional_positions": {"Al": "0.0040 0.0035 0.0034; 0.1631 0.2457 0.0051; 0.9991 0.1615 0.2480; 0.1608 0.4040 0.2450; 0.9982 0.0014 0.5007; 0.9945 0.1602 0.7552; 0.0016 0.4900 0.9986; 0.1588 0.9226 0.2584; 0.0026 0.4991 0.5081; 0.1623 0.7507 0.5144; 0.9936 0.6689 0.7600; 0.1604 0.9216 0.7484; 0.3344 0.1719 0.2606; 0.5009 0.4106 0.2643; 0.5121 0.2539 0.4996; 0.3328 0.4967 0.0112; 0.4968 0.7542 0.9988; 0.5041 0.9200 0.2524; 0.5021 0.7493 0.5061; 0.5000 0.9178 0.7583; 0.8441 0.2425 0.0005; 0.6678 0.1683 0.2506; 0.8334 0.2496 0.5040; 0.6743 0.1626 0.7597; 0.8337 0.7590 0.0055; 0.8343 0.9292 0.2478; 0.6678 0.5000 0.5046; 0.8418 0.9201 0.7618", "Ti": "0.1582 0.2488 0.4953; 0.1613 0.4133 0.7563; 0.8418 0.4084 0.7389; 0.6753 0.6805 0.7513", "Sc": "0.1638 0.7547 0.9823; 0.3228 0.0000 0.0123; 0.4962 0.2512 0.0015; 0.3324 0.9902 0.4801; 0.3327 0.1598 0.7362; 0.4972 0.4119 0.7362; 0.3332 0.6804 0.2491; 0.3209 0.5015 0.4796; 0.3341 0.6688 0.7391; 0.6698 0.9972 0.9870; 0.8321 0.4033 0.2613; 0.6595 0.6693 0.2499", "Ca": "0.0060 0.6634 0.2364; 0.6669 0.0088 0.5034; 0.6730 0.4998 0.9869; 0.8432 0.7538 0.4855", "N": "0.0059 0.0055 0.1913; 0.1674 0.2422 0.1988; 0.9972 0.1674 0.4420; 0.1441 0.4036 0.4384; 0.9990 0.0041 0.6924; 0.1455 0.2520 0.6898; 0.0041 0.1648 0.9442; 0.1694 0.4136 0.9488; 0.0047 0.4708 0.1812; 0.1820 0.7781 0.1815; 0.0338 0.6474 0.4617; 0.1488 0.9082 0.4488; 0.0048 0.5040 0.7025; 0.1514 0.7569 0.7135; 0.9823 0.6529 0.9529; 0.1541 0.9291 0.9332; 0.3310 0.0085 0.2296; 0.4961 0.2500 0.2116; 0.3359 0.1829 0.4577; 0.5068 0.4152 0.4640; 0.3332 0.9841 0.6948; 0.5184 0.2356 0.6905; 0.3185 0.1703 0.9430; 0.4742 0.4156 0.9367; 0.3290 0.4867 0.2134; 0.4982 0.7662 0.1842; 0.3319 0.6813 0.4745; 0.4962 0.8962 0.4349; 0.3116 0.4907 0.6892; 0.5138 0.7610 0.6966; 0.3445 0.6557 0.9533; 0.4864 0.9098 0.9439; 0.6611 0.0079 0.2023; 0.8369 0.2326 0.1882; 0.6734 0.1980 0.4333; 0.8378 0.4180 0.4785; 0.6708 0.9976 0.7388; 0.8353 0.2379 0.6930; 0.6806 0.1781 0.9446; 0.8634 0.3953 0.9237; 0.6574 0.4885 0.2138; 0.8202 0.7712 0.1930; 0.6448 0.6537 0.4576; 0.8525 0.9377 0.4279; 0.6811 0.5061 0.7097; 0.8397 0.7580 0.7163; 0.6667 0.6964 0.9397; 0.8553 0.9157 0.9489"}}, "run_times": ["one phase's search with PET-MAD, and its r²SCAN+rVV10 relaxations in our DFT code, 2 runs (96 atoms): 116 to 155 s each on 8 vCPUs (Intel Xeon).", "r²SCAN+rVV10 relaxations and responses to fields and strains, for 1 phase, in our DFT code (96 atoms): 1,660 s on 16 vCPUs (AMD EPYC 9755).", "the phases relaxed again in r²SCAN, in our DFT code, with steps from PET-MAD (96 atoms): 104 s on 8 vCPUs (Intel Xeon).", "r²SCAN relaxations and responses to fields and strains, for 1 phase, in our DFT code (96 atoms): 771 s on 16 vCPUs (Intel Xeon).", "the phases relaxed again in PBEsol, in our DFT code, with steps from PET-MAD (96 atoms): 45 s on 8 vCPUs (Intel Xeon).", "PBEsol relaxations and responses to fields and strains, for 1 phase, in our DFT code (96 atoms): 637 s on 16 vCPUs (AMD EPYC).", "the phases relaxed again in LDA, in our DFT code, with steps from PET-MAD (96 atoms): 59 s on 8 vCPUs (Intel Xeon).", "LDA relaxations and responses to fields and strains, for 1 phase, in our DFT code (96 atoms): 404 s on 16 vCPUs (Intel Xeon).", "HSE06 relaxations and responses to fields and strains, for 1 phase, in our DFT code (96 atoms): 9,522 s on 16 vCPUs (Intel Xeon)."]}